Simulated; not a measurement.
{"formula": "CoF2", "space_group": "Pbcn", "property": "orbital make-up of the electronic states", "method": {"name": "r²SCAN+U (U = 2.3 eV on Co), with Löwdin's projections of the states", "program": "our DFT code", "known_error": "In our tests on eleven compounds of Cr to Ni, VASP's U, which acts on other orbitals than our DFT code's, gave the d states 1 to 9 points more of the valence edge, in one made the lowest empty state another band's, and moved the d states' centre up by up to 0.4 eV and the anion's p down by up to 0.6 in the five where those were compared, while another choice of orbitals often changes a share by 10 to 60% of itself."}, "notes": ["Our DFT code projects the states on free atoms' orbitals, made orthogonal by Löwdin's method, and our own script averages over energy, so counts and shares are approximate.", "A shell's centre is the mean energy of the middle 80% of its filled states, over all its element's atoms, and its marks are the means around their 10% and 90% points. Its count includes its share of the bonds, so a formally empty shell has one too.", "What a shell has below the lowest energy that is counted, as in the 2s bands of N, O and F, is left out, so its count can be short.", "Energies are from the valence-band top, and states are counted down to −12 eV. A shell may have gaps between its marks, so its centre is a mean and needn't be a level. Weight in a distant band can pull a mark far out, and the centre too.", "The U lowers the filled states of the shell that it acts on and raises the empty ones, so these figures depend on its size.", "The shares of the highest filled and the lowest empty state are means over any states that are degenerate with them. Those within 0.3 eV can differ, since a flatter band nearby can outweigh that state.", "The rest of the states lies in shells that aren't named, such as most elements' outer s, or in no orbital, as between the atoms. Most metals' empty p shells aren't projected on, so their neighbours' counts and shares take in part of that weight.", "The remaining notes are on the crystal's structure and ground state.", "In our tests on five chlorides and bromides, the gap in r²SCAN with a U was up to 1.5 eV too narrow. We have tested no fluoride, whose gap may be several eV too narrow.", "r²SCAN+U can choose the wrong magnetic order, or give one to a crystal that really has none."], "caution": "The crystal's structure or ground state is in some doubt; see the notes after the results.", "values": {"filled_shells": {"Co 3d": {"electrons_per_atom": 7.1, "centre_eV": -2.24, "lower_mark_eV": -5.6, "upper_mark_eV": -0.2}, "F 2p": {"electrons_per_atom": 5.7, "centre_eV": -4.27, "lower_mark_eV": -6.0, "upper_mark_eV": -2.0}}, "shares_within_0.3_eV_of_the_valence_band_top_percent": {"Co 3d": 85, "F 2p": 15}, "shares_within_0.3_eV_of_the_conduction_band_bottom_percent": {"Co 3d": 97, "F 2p": 3, "the rest": 1}, "shares_of_the_highest_filled_state_percent": {"Co 3d": 79, "F 2p": 20}, "shares_of_the_lowest_empty_state_percent": {"Co 3d": 98, "F 2p": 2, "the rest": 1}}, "structure": {"cell": {"a": 4.527, "b": 5.775, "c": 5.301}, "sites": [["Co", "4c", 0, 0.1446, 0.25], ["F", "8d", 0.2316, 0.1199, 0.5829]], "relaxed_in": "r²SCAN+U (U = 2.3 eV on Co)", "starting_structure": "a calculated one from the Alexandria database"}, "ground_state": {"method": "r²SCAN+U", "program": "our DFT code", "energy_above_hull_meV_per_atom": 14, "magnetic_order": "antiferromagnetic"}, "notes_on_the_results": {"notes": ["The remaining notes are on the crystal's structure and ground state.", "The crystal lies 14 meV per atom above another structure of this formula, a measured one (COD 2103614) in space group P4_2/mnm.", "The electrons with a U may settle in several states, and this is the lowest that a search found in this cell."]}, "run_times": {"this_property": ["Our DFT code, r²SCAN+U single point with density of states (12 atoms, 150 k-points, 1,320-point k-mesh for the density of states, spin-polarised): 56 s on 16 vCPUs (AMD EPYC)."]}}